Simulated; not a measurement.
{"formula": "FeNi4Pt", "space_group": "Cmmm", "property": "band gap", "method": {"name": "HSE06, without phonons or spin–orbit coupling", "program": "dft", "known_error": "In our tests HSE06 closed several narrow gaps, of up to 0.3 eV, and an optical one of 0.75 eV. A zero can also be false where the real crystal has a lower symmetry."}, "notes": ["The remaining notes are on the crystal's structure and ground state.", "r²SCAN puts the magnetic metals Cr, Fe and Co too low in energy beside many of their compounds, so one that has been made can seem unstable, most of all where that element is among its competing phases.", "r²SCAN can give a metal moments that are too large, or that the real one lacks, and can choose the wrong order."], "values": {"band_gap_eV": 0.0}, "structure": {"cell": {"a": 3.614, "b": 10.683, "c": 3.634}, "sites": [["Fe", "2a", 0, 0, 0], ["Ni", "4i", 0, 0.3303, 0], ["Ni", "4j", 0, 0.1719, 0.5], ["Pt", "2c", 0.5, 0, 0.5]], "relaxed_in": "r²SCAN", "starting_structure": "a calculated one from the Alexandria database"}, "ground_state": {"method": "r²SCAN", "program": "dft", "energy_above_hull_meV_per_atom": 26, "band_gap_eV": 0.0, "band_gap_with_spin_orbit_eV": 0.0, "magnetic_order": "ferromagnetic"}, "notes_on_the_results": {"notes": ["Neither spin has a gap at the Fermi level in HSE06."]}, "run_times": {"this_property": ["HSE06 single point with band energies (6 atoms, 288 k-points, bands at 9 k-points, spin-polarised): 56 s on 16 vCPUs (AMD EPYC).", "HSE06 single point (6 atoms, 288 k-points, spin-polarised): 37 s on 16 vCPUs (AMD EPYC).", "Together these used 25 vCPU-minutes."]}}